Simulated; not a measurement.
{"material": "amorphous Ga₀.₈Zn₀.₂O₁.₄ on InP", "family": "amorphous insulators on silicon, germanium and other cubic channels", "design": {"channel": "InP", "host": "Ga", "guest": "Zn", "share": 0.2, "nitrogen": 0}, "what": "one cell of amorphous Ga₀.₈Zn₀.₂O₁.₄", "formula": "Ga44Zn11O77", "method": "Quenched from the melt with the learned potential PET-MAD, which also gave the vibrations, and relaxed with its cell in r²SCAN (our DFT code). The gap with vibrations is from one snapshot, so its difference from the gap at rest is noisy. A gap is at Γ. It passes over one filled level for every 20 anions, and up to as many empty ones that are spread over fewer than ten atoms. The optical permittivity is from r²SCAN in VASP.", "check_against_measurements": {"summary": "This method failed its check, against internal photoemission from one group on 12 channels and photoemission from seven groups on silicon. Between channels, a change in the insulator's conduction edge over the channel's valence edge was 0.68 eV off (root mean square), where 0.5 was allowed and predicting no change gives 0.70. A change of insulator was 0.69 eV off for electrons, against 0.64, and 0.87 for holes, against 0.92. Without silica, both were about twice as far off as predicting no change. Against internal photoemission, the conduction edges of insulators other than silica lay 0.5 eV too low on silicon, on average, and 0.5 eV too high on germanium. Barriers for holes were 0.7 eV too high on average, and Al₂O₃'s and HfO₂'s on silicon 0.9 to 2.3 eV too high. Nine of the alloy channels weren't compared, SiGe among them. The channel's gap, which the barrier for electrons subtracts, is unchecked, as are the density, the permittivity and the bonds.", "properties": {}}, "caveats": ["By our own rule, a cell is partly crystallised if its cations' strongest Bragg peak is over half a perfect crystal's. Glassy ones have 0.15 to 0.4 of it, and some lie between.", "The hybrid's gaps of these glasses can miss those of real films by about 2 eV either way. Silica's is 9.9 eV against a measured 8.9 (Afanas'ev and Stesmans, 2000)."], "quench_ps": 15.0, "partly_crystallised": false, "density_g_cm3": 4.638, "optical_permittivity_zz": 3.258, "gap_ev": {"r2scan": 2.257, "hse06": 3.425, "dielectric_dependent_pbe0": 4.726, "dielectric_dependent_pbe0_with_vibrations": 4.747}, "cations": {"Ga": {"anions_around": 4.295, "median_bond_angstrom": 1.872}, "Zn": {"anions_around": 4.091, "median_bond_angstrom": 1.985}}, "largest_force_left_ev_angstrom": 0.024, "structure_from_learned_potential": {"lattice_angstrom": [[12.158, 0.0, 0.0], [0.0, 12.158, 0.0], [0.0, 0.0, 12.158]], "sites_fractional": [["Ga", 0.6386, 0.5671, 0.1117], ["Ga", 0.9918, 0.6783, 0.3861], ["Ga", 0.9258, 0.5172, 0.1724], ["O", 0.3487, 0.4549, 0.6277], ["O", 0.7237, 0.4304, 0.6009], ["Ga", 0.4398, 0.185, 0.5633], ["Ga", 0.8257, 0.085, 0.5674], ["Ga", 0.1286, 0.1229, 0.8796], ["Zn", 0.6957, 0.8357, 0.1435], ["O", 0.8264, 0.2369, 0.5343], ["O", 0.4134, 0.056, 0.9313], ["Ga", 0.6605, 0.9653, 0.3955], ["O", 0.1886, 0.4679, 0.4867], ["O", 0.7735, 0.5376, 0.1759], ["O", 0.581, 0.9119, 0.0277], ["O", 0.7322, 0.6249, 0.6542], ["O", 0.0495, 0.6167, 0.7054], ["O", 0.9715, 0.0631, 0.5572], ["Ga", 0.4648, 0.3847, 0.9828], ["O", 0.1811, 0.1186, 0.3961], ["Ga", 0.9972, 0.2593, 0.0651], ["O", 0.9954, 0.0094, 0.2783], ["Zn", 0.1529, 0.9772, 0.3369], ["O", 0.202, 0.04, 0.6394], ["O", 0.122, 0.6821, 0.4628], ["Ga", 0.4481, 0.0976, 0.3045], ["O", 0.0022, 0.5486, 0.3052], ["O", 0.5691, 0.503, 0.9832], ["O", 0.084, 0.8553, 0.6469], ["Zn", 0.3644, 0.5308, 0.4908], ["O", 0.5291, 0.5078, 0.5017], ["O", 0.3054, 0.2489, 0.5783], ["O", 0.2433, 0.5655, 0.1986], ["Ga", 0.2518, 0.7488, 0.4337], ["O", 0.7332, 0.0661, 0.6781], ["O", 0.5082, 0.2444, 0.9287], ["Ga", 0.9657, 0.3037, 0.5184], ["Ga", 0.1946, 0.1522, 0.5412], ["O", 0.9248, 0.6717, 0.5304], ["O", 0.4452, 0.7207, 0.9283], ["Ga", 0.6557, 0.8824, 0.8973], ["Ga", 0.1364, 0.5514, 0.8048], ["O", 0.6618, 0.3554, 0.3675], ["O", 0.6173, 0.7081, 0.0655], ["Zn", 0.073, 0.5496, 0.5573], ["Ga", 0.1248, 0.8594, 0.9915], ["O", 0.1757, 0.015, 0.9827], ["O", 0.9476, 0.1136, 0.0293], ["O", 0.284, 0.8615, 0.8146], ["Ga", 0.9217, 0.7072, 0.9956], ["Ga", 0.2089, 0.3516, 0.8858], ["Ga", 0.9189, 0.8777, 0.2023], ["O", 0.0254, 0.041, 0.8041], ["Ga", 0.8121, 0.0493, 0.0267], ["Zn", 0.6895, 0.4999, 0.3157], ["Ga", 0.7895, 0.6871, 0.7797], ["O", 0.6721, 0.8423, 0.309], ["Ga", 0.565, 0.6299, 0.8916], ["O", 0.2268, 0.0199, 0.1911], ["O", 0.3596, 0.6546, 0.3945], ["Ga", 0.7082, 0.1164, 0.2092], ["O", 0.159, 0.4975, 0.9475], ["O", 0.9117, 0.7888, 0.326], ["Ga", 0.0556, 0.0037, 0.6601], ["O", 0.7868, 0.9576, 0.9104], ["O", 0.0098, 0.8071, 0.9115], ["Ga", 0.1614, 0.5899, 0.0736], ["O", 0.8694, 0.8062, 0.7265], ["O", 0.825, 0.196, 0.2385], ["Ga", 0.4822, 0.7906, 0.0651], ["Ga", 0.3487, 0.343, 0.2371], ["O", 0.526, 0.5571, 0.7575], ["Ga", 0.5311, 0.1174, 0.0229], ["Ga", 0.318, 0.0319, 0.0676], ["O", 0.6779, 0.1319, 0.0576], ["O", 0.5638, 0.9306, 0.7854], ["O", 0.5824, 0.9468, 0.5265], ["Zn", 0.9211, 0.9158, 0.8342], ["O", 0.8551, 0.621, 0.8949], ["O", 0.4332, 0.1101, 0.1385], ["O", 0.3623, 0.4044, 0.8693], ["O", 0.1617, 0.4108, 0.7496], ["Ga", 0.5972, 0.0143, 0.6642], ["O", 0.3721, 0.3669, 0.0943], ["O", 0.4413, 0.2517, 0.3156], ["O", 0.0941, 0.2596, 0.9416], ["O", 0.0476, 0.8953, 0.1167], ["O", 0.2597, 0.2036, 0.8357], ["O", 0.9449, 0.4509, 0.5393], ["Zn", 0.4196, 0.9274, 0.8371], ["Ga", 0.7, 0.3146, 0.51], ["O", 0.3234, 0.8311, 0.5385], ["O", 0.6039, 0.0774, 0.3063], ["Ga", 0.1212, 0.2287, 0.3088], ["Ga", 0.3013, 0.7284, 0.884], ["Ga", 0.8241, 0.547, 0.549], ["O", 0.5513, 0.2773, 0.5298], ["O", 0.0108, 0.6204, 0.0888], ["O", 0.8447, 0.7841, 0.1013], ["Ga", 0.079, 0.0439, 0.1356], ["Ga", 0.9021, 0.1173, 0.3388], ["O", 0.3942, 0.4515, 0.3381], ["O", 0.7925, 0.9795, 0.1644], ["O", 0.425, 0.9423, 0.3071], ["O", 0.551, 0.5418, 0.2303], ["O", 0.7959, 0.0349, 0.4239], ["Zn", 0.2435, 0.8786, 0.6605], ["O", 0.415, 0.7309, 0.1896], ["Zn", 0.4266, 0.9256, 0.4699], ["Zn", 0.7616, 0.7334, 0.3658], ["O", 0.4746, 0.1199, 0.7], ["Ga", 0.9855, 0.7454, 0.6502], ["Ga", 0.6093, 0.53, 0.6257], ["O", 0.0904, 0.191, 0.1657], ["O", 0.4093, 0.0838, 0.4602], ["Ga", 0.2171, 0.3733, 0.6065], ["O", 0.0977, 0.2665, 0.5832], ["O", 0.2041, 0.3459, 0.2807], ["Ga", 0.4084, 0.176, 0.8292], ["O", 0.3524, 0.8839, 0.0705], ["Ga", 0.3312, 0.8587, 0.2242], ["Ga", 0.5128, 0.3719, 0.4042], ["Ga", 0.402, 0.5937, 0.2589], ["O", 0.211, 0.8344, 0.3148], ["O", 0.6617, 0.7381, 0.8474], ["Ga", 0.3809, 0.5071, 0.7589], ["O", 0.7613, 0.5918, 0.4172], ["O", 0.988, 0.2399, 0.3805], ["O", 0.2777, 0.6184, 0.7859], ["O", 0.9574, 0.3894, 0.1089], ["O", 0.2036, 0.7258, 0.9992], ["Zn", 0.1583, 0.494, 0.3243]]}, "structure_after_r2scan": {"lattice_angstrom": [[12.072, -0.031, 0.002], [-0.031, 12.349, -0.161], [0.002, -0.161, 12.056]], "sites_fractional": [["Ga", 0.6394, 0.5624, 0.109], ["Ga", 0.9939, 0.6797, 0.385], ["Ga", 0.9264, 0.5159, 0.1692], ["O", 0.3517, 0.4545, 0.626], ["O", 0.7257, 0.4342, 0.5982], ["Ga", 0.4416, 0.1888, 0.5653], ["Ga", 0.825, 0.0903, 0.5692], ["Ga", 0.1287, 0.1214, 0.8813], ["Zn", 0.6955, 0.8362, 0.1406], ["O", 0.8258, 0.2389, 0.5351], ["O", 0.4136, 0.0581, 0.9335], ["Ga", 0.6604, 0.9645, 0.3956], ["O", 0.1901, 0.4675, 0.4863], ["O", 0.7734, 0.5324, 0.1727], ["O", 0.5833, 0.8998, 0.0326], ["O", 0.7319, 0.6281, 0.6485], ["O", 0.0523, 0.6177, 0.7074], ["O", 0.9716, 0.0669, 0.559], ["Ga", 0.4647, 0.385, 0.9806], ["O", 0.1832, 0.1202, 0.398], ["Ga", 0.9998, 0.2565, 0.0685], ["O", 0.9958, 0.0096, 0.2796], ["Zn", 0.1542, 0.9785, 0.3385], ["O", 0.2002, 0.0406, 0.6403], ["O", 0.1262, 0.6801, 0.4603], ["Ga", 0.447, 0.0995, 0.3068], ["O", 0.0038, 0.5512, 0.302], ["O", 0.5693, 0.4978, 0.9809], ["O", 0.0832, 0.8559, 0.6434], ["Zn", 0.3632, 0.533, 0.491], ["O", 0.5294, 0.5091, 0.5009], ["O", 0.3055, 0.248, 0.5861], ["O", 0.2448, 0.5654, 0.1964], ["Ga", 0.2541, 0.7508, 0.4326], ["O", 0.7327, 0.0697, 0.6806], ["O", 0.5088, 0.2453, 0.9274], ["Ga", 0.9655, 0.3067, 0.5183], ["Ga", 0.1926, 0.1531, 0.546], ["O", 0.9289, 0.6697, 0.5308], ["O", 0.4429, 0.7174, 0.9265], ["Ga", 0.6541, 0.8826, 0.8964], ["Ga", 0.137, 0.5479, 0.8047], ["O", 0.6604, 0.3568, 0.3656], ["O", 0.6157, 0.6962, 0.0532], ["Zn", 0.0749, 0.5517, 0.5552], ["Ga", 0.1257, 0.8579, 0.9898], ["O", 0.1751, 0.0139, 0.982], ["O", 0.948, 0.1122, 0.0324], ["O", 0.2817, 0.8579, 0.8164], ["Ga", 0.9203, 0.7066, 0.9948], ["Ga", 0.2067, 0.3498, 0.8844], ["Ga", 0.9192, 0.8779, 0.2051], ["O", 0.0243, 0.0383, 0.8054], ["Ga", 0.8113, 0.0494, 0.0288], ["Zn", 0.6872, 0.499, 0.3149], ["Ga", 0.7863, 0.6923, 0.7758], ["O", 0.6742, 0.8417, 0.3077], ["Ga", 0.5701, 0.6322, 0.8981], ["O", 0.2256, 0.0153, 0.1918], ["O", 0.3615, 0.655, 0.3963], ["Ga", 0.7075, 0.1126, 0.2125], ["O", 0.1594, 0.4959, 0.9474], ["O", 0.9146, 0.7899, 0.3282], ["Ga", 0.0531, 0.0017, 0.659], ["O", 0.7859, 0.9566, 0.9117], ["O", 0.0087, 0.8041, 0.9099], ["Ga", 0.1609, 0.591, 0.0725], ["O", 0.8695, 0.8073, 0.7248], ["O", 0.8246, 0.1936, 0.2405], ["Ga", 0.4807, 0.7857, 0.0644], ["Ga", 0.349, 0.3424, 0.2376], ["O", 0.5302, 0.556, 0.7608], ["Ga", 0.5266, 0.1303, 0.0263], ["Ga", 0.3175, 0.0294, 0.0681], ["O", 0.6743, 0.1277, 0.0606], ["O", 0.5616, 0.9363, 0.7889], ["O", 0.5822, 0.9476, 0.5272], ["Zn", 0.922, 0.9149, 0.8368], ["O", 0.8465, 0.6253, 0.8924], ["O", 0.4303, 0.1115, 0.142], ["O", 0.3617, 0.4029, 0.8675], ["O", 0.1609, 0.4088, 0.7488], ["Ga", 0.5962, 0.0161, 0.6667], ["O", 0.3744, 0.3595, 0.0935], ["O", 0.4386, 0.2528, 0.3195], ["O", 0.0919, 0.2582, 0.9408], ["O", 0.0454, 0.8954, 0.1142], ["O", 0.2593, 0.2018, 0.8374], ["O", 0.9458, 0.4521, 0.5354], ["Zn", 0.4176, 0.925, 0.8441], ["Ga", 0.7005, 0.3169, 0.5081], ["O", 0.3247, 0.8355, 0.5384], ["O", 0.6027, 0.0758, 0.3099], ["Ga", 0.1243, 0.2277, 0.3109], ["Ga", 0.2997, 0.7259, 0.8813], ["Ga", 0.8254, 0.5483, 0.5445], ["O", 0.5512, 0.2828, 0.5327], ["O", 0.0084, 0.6182, 0.0843], ["O", 0.8437, 0.7818, 0.1043], ["Ga", 0.0773, 0.0424, 0.1351], ["Ga", 0.9024, 0.1172, 0.3401], ["O", 0.3961, 0.4536, 0.3357], ["O", 0.7929, 0.9792, 0.1652], ["O", 0.4232, 0.9452, 0.3058], ["O", 0.5517, 0.5492, 0.2302], ["O", 0.7955, 0.0366, 0.4247], ["Zn", 0.243, 0.8817, 0.6619], ["O", 0.4133, 0.7325, 0.1898], ["Zn", 0.4253, 0.9304, 0.4693], ["Zn", 0.762, 0.7333, 0.3639], ["O", 0.4764, 0.121, 0.6994], ["Ga", 0.9886, 0.7437, 0.6538], ["Ga", 0.6105, 0.5319, 0.6261], ["O", 0.0952, 0.1879, 0.1656], ["O", 0.4111, 0.0865, 0.4617], ["Ga", 0.2189, 0.374, 0.6046], ["O", 0.0976, 0.2696, 0.5821], ["O", 0.2035, 0.3458, 0.2814], ["Ga", 0.4076, 0.1731, 0.8293], ["O", 0.352, 0.8832, 0.0668], ["Ga", 0.329, 0.8608, 0.222], ["Ga", 0.5111, 0.3737, 0.4069], ["Ga", 0.4025, 0.5955, 0.2583], ["O", 0.2102, 0.8354, 0.316], ["O", 0.6563, 0.7429, 0.839], ["Ga", 0.3851, 0.5051, 0.7604], ["O", 0.7642, 0.5936, 0.4124], ["O", 0.989, 0.2392, 0.3804], ["O", 0.2786, 0.6134, 0.7844], ["O", 0.9617, 0.3864, 0.1121], ["O", 0.2012, 0.724, 0.998], ["Zn", 0.1583, 0.4937, 0.3224]]}, "run_times": ["r²SCAN and HSE06 on the channel's crystal in our DFT code (8 atoms): 28 s on 16 vCPUs (AMD EPYC).", "melt, quench and vibrations of the glass with PET-MAD, 6 runs (132 atoms): 1,485 to 2,927 s each on 4 vCPUs (AMD EPYC, Intel Xeon).", "r²SCAN relaxation of the glass in our DFT code, 6 runs (132 atoms): 307 to 552 s each on 16 vCPUs (Intel Xeon).", "levels of the glass in our DFT code, once with HSE06 and twice with dielectric-dependent PBE0, 6 runs (132 atoms): 483 to 1,425 s each on 16 vCPUs (AMD EPYC, Intel Xeon).", "melt and quench of the insulator on the channel with PET-MAD, 10 runs (280 atoms): 836 to 1,885 s each on 16 vCPUs (AMD EPYC, Intel Xeon).", "r²SCAN relaxation of the stack in our DFT code, 10 runs (280 atoms): 402 to 756 s each on 16 vCPUs (Intel Xeon)."]}